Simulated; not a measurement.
{"formula": "K2B12F12", "space_group": "C2/c", "property": "relaxed structure and formation energy", "method": {"name": "r²SCAN", "program": "dft", "known_error": "On oxides and halides in our tests, it missed measured formation enthalpies by 0.07 eV per atom and volumes by 1% on average. Its competing phases and elements may have used any of our builds. Put on one zero, their energies agreed within 0.13 meV per atom in nine of ten, but about one magnetic run in fifty ended in another state."}, "notes": ["A learned potential took the relaxation's first steps, and DFT finished it. No distortion of lower symmetry was looked for, except any that an order of spins or orbitals brings, so the crystal may be unstable against one.", "The hull is built from a list of measured and predicted phases of these elements, in the same method. Most of those were relaxed by a learned potential and then loosely by DFT, which in a few left the potential's cell as it was.", "A label such as K1 counts that element's sites, in the structure's order.", "The formation energy is relative to bcc K, α-rhombohedral B and F₂ molecules.", "Our list of phases has no other structure of this formula, so none was compared.", "The gap in r²SCAN is typically 20 to 30% too narrow, by our tests."], "values": {"formation_energy_eV_per_atom": -2.012, "energy_above_hull_meV_per_atom": 105, "cohesive_energy_eV_per_atom": 5.34, "band_gap_eV": 3.05, "gap_is_direct": false, "least_direct_gap_eV": 3.06, "density_g_per_cm3": 2.18, "volume_Å3_per_atom": 12.8, "magnetic_order": "none", "dimensions_of_bonding": 3, "is_polar": false, "nearest_neighbours_Å": {"B–F": 1.37, "K–F": 2.64}, "neighbours": {"K1": "8 F at 2.64 to 3.32 Å [2 more F at 3.79 Å]", "K2": "10 F (8 at 2.66 to 2.87 and 2 at 3.44 Å)", "B1, B2, B3, B4, B5 and B6": "1 F at 1.37 to 1.39 Å and 5 B at 1.78 to 1.80 Å", "F1, F5 and F6": "1 B at 1.37 to 1.38 Å and 1 K at 2.64 to 2.67 Å", "F2 and F3": "1 B at 1.38 to 1.39 Å and 2 K (1 at 2.74 to 2.81 and 1 at 3.32 to 3.44 Å)", "F4": "1 B at 1.39 Å and 2 K at 2.87 and 3.14 Å"}, "shortest_distances_of_other_pairs_Å": {"K–B": 3.41}, "lowest_mixture_of_other_formulas": [{"formula": "KBF4", "space_group": "Pnma", "share_of_atoms": 0.462, "formation_energy_eV_per_atom": -3.254, "structure_is_from": "the Materials Project"}, {"formula": "B", "share_of_atoms": 0.333}, {"formula": "BF3", "space_group": "P2_1/c", "share_of_atoms": 0.205, "formation_energy_eV_per_atom": -2.998, "structure_is_from": "the Materials Project"}], "energy_above_that_mixture_meV_per_atom": 105}, "structure": {"cell": {"a": 8.239, "b": 14.244, "c": 11.358, "beta": 93.24}, "sites": [["K", "4a", 0, 0, 0], ["K", "4e", 0, 0.3319, 0.25], ["B", "8f", 0.0329, 0.3298, 0.901], ["B", "8f", 0.0707, 0.2285, 0.8131], ["B", "8f", 0.0709, 0.4307, 0.8124], ["B", "8f", 0.1326, 0.2669, 0.672], ["B", "8f", 0.1332, 0.3921, 0.6713], ["B", "8f", 0.1969, 0.3298, 0.8031], ["F", "8f", 0.0615, 0.3312, 0.0213], ["F", "8f", 0.1217, 0.1429, 0.8595], ["F", "8f", 0.135, 0.487, 0.3604], ["F", "8f", 0.1411, 0.1654, 0.1565], ["F", "8f", 0.2393, 0.2119, 0.6127], ["F", "8f", 0.2454, 0.4436, 0.6128]], "relaxed_in": "r²SCAN", "before_relaxation": {"source": "a calculated one from the Materials Project", "space_group": "C2/c", "cell": {"a": 8.342, "b": 14.513, "c": 11.534, "beta": 92.92}, "sites": [["K", "4a", 0, 0, 0], ["K", "4e", 0, 0.3334, 0.25], ["B", "8f", 0.0319, 0.3299, 0.8994], ["B", "8f", 0.0698, 0.2301, 0.8123], ["B", "8f", 0.0702, 0.4292, 0.8114], ["B", "8f", 0.1318, 0.2678, 0.6728], ["B", "8f", 0.1326, 0.3913, 0.6719], ["B", "8f", 0.1949, 0.3299, 0.8022], ["F", "8f", 0.0601, 0.3313, 0.0188], ["F", "8f", 0.1216, 0.1455, 0.8583], ["F", "8f", 0.1337, 0.489, 0.3589], ["F", "8f", 0.1438, 0.1661, 0.1576], ["F", "8f", 0.2386, 0.2129, 0.6144], ["F", "8f", 0.2446, 0.4424, 0.6131]]}}, "notes_on_the_results": {"notes": ["The relaxed crystal is itself among the listed phases, one from the Materials Project, and the Materials Project or the COD lists a sample in its space group.", "No moments survive from a start with parallel spins.", "The band gap is indirect, from a point near k = (0.07, 0, 0.43) to Γ. At their nearest, the two edges' k-points lie 0.25 Å⁻¹ apart. The least direct gap lies at Γ. Here k is in the reciprocal axes of the conventional cell."]}, "run_times": {"relaxation_and_ground_state": ["The learned potential PET-MAD, first guess at the structure, which DFT may not use (52 atoms): 17 s on 4 vCPUs (Intel Xeon).", "r²SCAN single point, 2 runs (52 atoms): 18 s (60 k-points) and 27 s (18 k-points, spin-polarised) on 16 vCPUs (AMD EPYC).", "r²SCAN relaxation (52 atoms, 18 k-points, 5 steps): 16 s on 16 vCPUs (AMD EPYC).", "r²SCAN single point with band energies, 2 runs (52 atoms, 18 k-points): 20 s (bands at 43 k-points) and 27 s (bands at 62 k-points) on 16 vCPUs (AMD EPYC).", "Together these used 30 vCPU-minutes."]}}